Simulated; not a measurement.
{"material": "monolayer PbI₂ on NbN(100)", "family": "contacts to monolayer semiconductors", "design": {"channel": "PbI2", "contact": "NbN", "face": null}, "system": "monolayer PbI₂ on NbN(100)", "channel": "PbI₂", "contact": "NbN", "contact_structure": "rock salt", "contact_face": "(100)", "method": "One unstrained sheet on a slab of the contact, relaxed in r²SCAN+rVV10 by our DFT code, with 0.1 eV of Gaussian smearing, from a structure that the learned potential PET-MAD had chosen and relaxed. The Fermi level and the electrostatic potential are from r²SCAN+rVV10 single points in our DFT code. The work of separation is from r²SCAN+rVV10 single points on the whole and its two parts, in our DFT code. The free sheet's HSE06 band edges, from our DFT code, with spin–orbit shifts from HSE06 runs with and without the coupling in our DFT code, are placed by the electrostatic potential at the sheet's innermost atoms. The values are the cells' weighted mean. The check against measurements used spin–orbit shifts from r²SCAN+rVV10 in VASP, and wasn't repeated with the shifts that are used here.", "check_against_measurements": {"summary": "Against published spectra of 18 monolayers on clean conductors (such as those of Bruix et al.), hole barriers were 0.20 eV off (root mean square, and 0.64 at worst), and the change from one channel to another 0.13 eV off, while three monolayer transistors' electron barriers (Xing et al. and Liu et al.) were 0.16 to 0.63 eV under the calculated ones. The change from one contact to another is much less sure: in those spectra it was 0.23 eV off, no better than predicting no change (0.20), and in devices, mostly of thicker flakes that were calculated as one sheet, it was 0.34 eV off against 0.42, a gain that rests on one laboratory's series, with only 5 of 14 large calculated changes measured at half their size or more. One more measured contact gave no result, as its relaxation didn't settle. A later comparison, with one spectrum each of MoSSe, WSSe, PtTe₂, phosphorene, arsenene and PbI₂ (such as that of Sakano et al.), was worse: their hole barriers were 0.38 eV off (0.73 for phosphorene), and a change of channel 0.41 eV, against 0.73 for predicting none. Beyond those, only the dichalcogenides of Mo and W, PtSe₂, InSe and GaSe were compared. The other properties, the metallic compounds and most of the other contacts weren't.", "properties": {"electron barrier": {"bar": "missed, with an error of 0.23 eV in a change of contact in spectra, against 0.20 for predicting no change, though it met the bar in devices and, over all the spectra, for a change of channel", "least_change_taken_as_resolved": "0.45 eV"}, "hole barrier": {"bar": "missed, with an error of 0.23 eV in a change of contact in spectra, against 0.20 for predicting no change, though it met the bar in devices and, over all the spectra, for a change of channel", "least_change_taken_as_resolved": "0.45 eV"}}, "failed": {"a barrier's change between two contacts, against spectra": "an error in a change of 0.23 eV, against a bar of 0.40 and 0.20 for predicting no change, though it beat that against devices"}}, "limits": "This is an ideal, clean and static contact to an undoped sheet, unlike a metal that is evaporated straight onto one. The free sheet's edges are moved rigidly, which leaves out the contact's screening of the gap and the mixing of their states. Barriers read from transistors can be far lower. Only pure Fe, Co and Ni have spin, and no charge density wave is looked for, though a contact's free top layer can relax into one. The sheet can shift one thin slab's work function by up to about 0.3 eV.", "caution": "Some of these results are doubtful; see the notes after them.", "definitions": "The electron barrier is the sheet's conduction edge less the Fermi level, and the hole barrier the Fermi level less its valence edge. The spacing is between the two facing planes of atoms. The work of separation parts the two without letting either relax.", "free_sheet": {"structure": "1T", "lattice_A": [4.556, 4.556], "ionisation_energy_eV": 6.732, "electron_affinity_eV": 4.278}, "values": {"electron_barrier_eV": 0.085, "hole_barrier_eV": 2.369, "work_function_of_slab_underside_eV": 3.246, "vacuum_level_change_on_adding_sheet_eV": 0.944, "rigid_work_of_separation_J_per_m2": 0.791, "spacing_between_outer_planes_A": 3.098}, "cells": [{"contact_thickness": "4 planes", "contact_strains": [0.0347, -0.0044], "area_A2": 89.87, "weight": 0.5, "values": {"electron_barrier_eV": 0.129, "hole_barrier_eV": 2.325, "work_function_of_slab_underside_eV": 3.242, "vacuum_level_change_on_adding_sheet_eV": 1.01, "rigid_work_of_separation_J_per_m2": 0.739, "spacing_between_outer_planes_A": 3.091}, "largest_force_eV_per_A": 0.022, "structure_from_learned_potential": {"cell_A": [[4.556, 0.0, 0.0], [-2.278, 19.727, 0.0], [0.0, 0.0, 28.068]], "symbols": ["I", "Pb", "I", "I", "Pb", "I", "I", "Pb", "I", "I", "Pb", "I", "I", "Pb", "I", "Nb", "Nb", "Nb", "Nb", "Nb", "Nb", "Nb", "Nb", "Nb", "N", "N", "N", "N", "N", "N", "N", "N", "N", "Nb", "Nb", "Nb", "Nb", "Nb", "Nb", "Nb", "Nb", "Nb", "N", "N", "N", "N", "N", "N", "N", "N", "N", "Nb", "Nb", "Nb", "Nb", "Nb", "Nb", "Nb", "Nb", "Nb", "N", "N", "N", "N", "N", "N", "N", "N", "N", "Nb", "Nb", "Nb", "Nb", "Nb", "Nb", "Nb", "Nb", "Nb", "N", "N", "N", "N", "N", "N", "N", "N", "N"], "positions_A": [[2.281, 7.905, 20.966], [2.275, 10.52, 19.052], [4.56, 9.243, 16.995], [4.557, 11.809, 20.941], [4.545, 14.496, 19.186], [6.826, 13.2, 17.271], [2.268, 15.798, 21.068], [2.259, 18.338, 19.032], [4.54, 17.05, 17.018], [4.542, 19.809, 20.793], [4.538, 22.357, 18.845], [6.817, 20.804, 17.01], [2.265, 23.631, 20.729], [2.278, 26.394, 19.041], [4.56, 25.21, 17.05], [2.354, 2.183, 13.608], [-0.061, 0.017, 13.631], [2.29, 6.525, 13.631], [-0.082, 4.371, 13.608], [2.195, 10.951, 13.607], [0.026, 8.804, 13.644], [2.188, 15.334, 13.61], [0.076, 13.139, 13.613], [0.065, 17.491, 13.643], [-0.013, 19.713, 13.864], [2.296, 17.528, 13.862], [2.236, 4.349, 13.855], [0.03, 2.2, 13.85], [2.28, 8.752, 13.861], [-0.003, 6.57, 13.862], [2.304, 13.141, 13.847], [-0.039, 10.976, 13.874], [-0.04, 15.309, 13.868], [0.0, 2.192, 11.699], [2.278, 0.0, 11.699], [0.0, 6.576, 11.699], [2.278, 4.384, 11.699], [0.0, 10.959, 11.699], [2.278, 8.768, 11.699], [0.0, 15.343, 11.699], [2.278, 13.151, 11.699], [2.278, 17.535, 11.699], [0.0, 0.0, 11.48], [0.0, 17.535, 11.48], [0.0, 4.384, 11.48], [2.278, 2.192, 11.48], [0.0, 8.768, 11.48], [2.278, 6.576, 11.48], [0.0, 13.151, 11.48], [2.278, 10.959, 11.48], [2.278, 15.343, 11.48], [2.278, 2.192, 9.186], [0.0, 0.0, 9.186], [2.278, 6.576, 9.186], [0.0, 4.384, 9.186], [2.278, 10.959, 9.186], [0.0, 8.768, 9.186], [2.278, 15.343, 9.186], [0.0, 13.151, 9.186], [0.0, 17.535, 9.186], [2.278, 0.0, 9.396], [2.278, 17.535, 9.396], [2.278, 4.384, 9.396], [0.0, 2.192, 9.396], [2.278, 8.768, 9.396], [0.0, 6.576, 9.396], [2.278, 13.151, 9.396], [0.0, 10.959, 9.396], [0.0, 15.343, 9.396], [0.0, 2.192, 7.273], [0.0, 19.727, 7.273], [0.0, 6.576, 7.273], [2.278, 4.384, 7.273], [0.0, 10.959, 7.273], [2.278, 8.768, 7.273], [0.0, 15.343, 7.273], [2.278, 13.151, 7.273], [2.278, 17.535, 7.273], [-2.278, 19.727, 7.0], [0.0, 17.535, 7.0], [0.0, 4.384, 7.0], [2.278, 2.192, 7.0], [0.0, 8.768, 7.0], [2.278, 6.576, 7.0], [0.0, 13.151, 7.0], [2.278, 10.959, 7.0], [2.278, 15.343, 7.0]]}, "structure_after_dft": {"cell_A": [[4.556, 0.0, 0.0], [-2.278, 19.727, 0.0], [0.0, 0.0, 28.068]], "symbols": ["I", "Pb", "I", "I", "Pb", "I", "I", "Pb", "I", "I", "Pb", "I", "I", "Pb", "I", "Nb", "Nb", "Nb", "Nb", "Nb", "Nb", "Nb", "Nb", "Nb", "N", "N", "N", "N", "N", "N", "N", "N", "N", "Nb", "Nb", "Nb", "Nb", "Nb", "Nb", "Nb", "Nb", "Nb", "N", "N", "N", "N", "N", "N", "N", "N", "N", "Nb", "Nb", "Nb", "Nb", "Nb", "Nb", "Nb", "Nb", "Nb", "N", "N", "N", "N", "N", "N", "N", "N", "N", "Nb", "Nb", "Nb", "Nb", "Nb", "Nb", "Nb", "Nb", "Nb", "N", "N", "N", "N", "N", "N", "N", "N", "N"], "positions_A": [[1.718, 7.526, 20.904], [1.712, 10.097, 18.963], [3.993, 9.148, 16.855], [3.988, 11.384, 20.834], [3.975, 14.082, 19.068], [6.242, 12.772, 17.149], [1.691, 15.236, 21.015], [1.737, 17.953, 19.152], [4.013, 16.604, 17.028], [4.015, 19.562, 20.495], [4.033, 22.141, 16.956], [6.306, 19.943, 16.685], [1.731, 23.127, 19.438], [1.721, 26.057, 18.904], [3.995, 25.535, 16.701], [1.801, 2.206, 13.741], [-0.461, -0.032, 13.71], [1.804, 6.563, 13.71], [-0.476, 4.401, 13.672], [1.792, 10.972, 13.669], [-0.476, 8.785, 13.707], [1.793, 15.343, 13.666], [-0.486, 13.141, 13.665], [-0.478, 17.518, 13.694], [-0.422, 19.718, 13.893], [1.858, 17.504, 13.909], [1.87, 4.381, 13.859], [-0.391, 2.193, 13.88], [1.856, 8.779, 13.894], [-0.428, 6.585, 13.893], [1.866, 13.16, 13.891], [-0.415, 10.975, 13.909], [-0.406, 15.32, 13.894], [0.0, 2.192, 11.742], [2.278, 0.0, 11.742], [0.0, 6.576, 11.742], [2.278, 4.384, 11.742], [0.0, 10.959, 11.742], [2.278, 8.768, 11.742], [0.0, 15.343, 11.742], [2.278, 13.151, 11.742], [2.278, 17.535, 11.742], [0.0, 0.0, 11.534], [0.0, 17.535, 11.534], [0.0, 4.384, 11.534], [2.278, 2.192, 11.534], [0.0, 8.768, 11.534], [2.278, 6.576, 11.534], [0.0, 13.151, 11.534], [2.278, 10.959, 11.534], [2.278, 15.343, 11.534], [2.278, 2.192, 9.274], [0.0, 0.0, 9.274], [2.278, 6.576, 9.274], [0.0, 4.384, 9.274], [2.278, 10.959, 9.274], [0.0, 8.768, 9.274], [2.278, 15.343, 9.274], [0.0, 13.151, 9.274], [0.0, 17.535, 9.274], [2.278, 0.0, 9.443], [2.278, 17.535, 9.443], [2.278, 4.384, 9.443], [0.0, 2.192, 9.443], [2.278, 8.768, 9.443], [0.0, 6.576, 9.443], [2.278, 13.151, 9.443], [0.0, 10.959, 9.443], [0.0, 15.343, 9.443], [0.0, 2.192, 7.329], [0.0, 19.727, 7.329], [0.0, 6.576, 7.329], [2.278, 4.384, 7.329], [0.0, 10.959, 7.329], [2.278, 8.768, 7.329], [0.0, 15.343, 7.329], [2.278, 13.151, 7.329], [2.278, 17.535, 7.329], [-2.278, 19.727, 6.996], [0.0, 17.535, 6.996], [0.0, 4.384, 6.996], [2.278, 2.192, 6.996], [0.0, 8.768, 6.996], [2.278, 6.576, 6.996], [0.0, 13.151, 6.996], [2.278, 10.959, 6.996], [2.278, 15.343, 6.996]]}}, {"contact_thickness": "5 planes", "contact_strains": [0.0347, -0.0044], "area_A2": 89.87, "weight": 0.5, "values": {"electron_barrier_eV": 0.042, "hole_barrier_eV": 2.412, "work_function_of_slab_underside_eV": 3.25, "vacuum_level_change_on_adding_sheet_eV": 0.878, "rigid_work_of_separation_J_per_m2": 0.842, "spacing_between_outer_planes_A": 3.104}, "largest_force_eV_per_A": 0.031, "structure_from_learned_potential": {"cell_A": [[4.556, 0.0, 0.0], [-2.278, 19.727, 0.0], [0.0, 0.0, 30.304]], "symbols": ["I", "Pb", "I", "I", "Pb", "I", "I", "Pb", "I", "I", "Pb", "I", "I", "Pb", "I", "Nb", "Nb", "Nb", "Nb", "Nb", "Nb", "Nb", "Nb", "Nb", "N", "N", "N", "N", "N", "N", "N", "N", "N", "Nb", "Nb", "Nb", "Nb", "Nb", "Nb", "Nb", "Nb", "Nb", "N", "N", "N", "N", "N", "N", "N", "N", "N", "Nb", "Nb", "Nb", "Nb", "Nb", "Nb", "Nb", "Nb", "Nb", "N", "N", "N", "N", "N", "N", "N", "N", "N", "Nb", "Nb", "Nb", "Nb", "Nb", "Nb", "Nb", "Nb", "Nb", "N", "N", "N", "N", "N", "N", "N", "N", "N", "Nb", "Nb", "Nb", "Nb", "Nb", "Nb", "Nb", "Nb", "Nb", "N", "N", "N", "N", "N", "N", "N", "N", "N"], "positions_A": [[2.362, 5.162, 23.178], [2.352, 7.847, 21.433], [4.636, 6.578, 19.483], [4.632, 9.168, 23.304], [4.595, 11.646, 21.189], [6.881, 10.334, 19.186], [2.319, 13.336, 22.728], [2.309, 15.748, 20.601], [4.584, 13.912, 18.974], [4.591, 16.968, 22.504], [4.631, 19.874, 21.119], [6.913, 18.873, 19.032], [2.358, 20.968, 23.118], [2.355, 23.636, 21.27], [4.638, 22.485, 19.137], [2.407, 2.278, 15.826], [0.126, -0.097, 15.823], [2.392, 6.568, 15.8], [-0.102, 4.38, 15.793], [2.406, 10.913, 15.822], [-0.117, 8.762, 15.796], [2.407, 15.325, 15.794], [-0.115, 13.162, 15.822], [-0.098, 17.534, 15.794], [0.057, 19.742, 15.994], [2.247, 17.484, 15.992], [2.248, 4.413, 16.015], [0.056, 2.168, 15.996], [2.24, 8.741, 16.004], [0.032, 6.574, 15.987], [2.248, 13.13, 16.001], [0.04, 10.952, 16.009], [0.046, 15.349, 15.976], [0.0, 2.192, 13.768], [2.278, 0.0, 13.768], [0.0, 6.576, 13.768], [2.278, 4.384, 13.768], [0.0, 10.959, 13.768], [2.278, 8.768, 13.768], [0.0, 15.343, 13.768], [2.278, 13.151, 13.768], [2.278, 17.535, 13.768], [0.0, 0.0, 13.792], [0.0, 17.535, 13.792], [0.0, 4.384, 13.792], [2.278, 2.192, 13.792], [0.0, 8.768, 13.792], [2.278, 6.576, 13.792], [0.0, 13.151, 13.792], [2.278, 10.959, 13.792], [2.278, 15.343, 13.792], [2.278, 2.192, 11.672], [0.0, 0.0, 11.672], [2.278, 6.576, 11.672], [0.0, 4.384, 11.672], [2.278, 10.959, 11.672], [0.0, 8.768, 11.672], [2.278, 15.343, 11.672], [0.0, 13.151, 11.672], [0.0, 17.535, 11.672], [2.278, 0.0, 11.474], [2.278, 17.535, 11.474], [2.278, 4.384, 11.474], [0.0, 2.192, 11.474], [2.278, 8.768, 11.474], [0.0, 6.576, 11.474], [2.278, 13.151, 11.474], [0.0, 10.959, 11.474], [0.0, 15.343, 11.474], [0.0, 2.192, 9.193], [0.0, 19.727, 9.193], [0.0, 6.576, 9.193], [2.278, 4.384, 9.193], [0.0, 10.959, 9.193], [2.278, 8.768, 9.193], [0.0, 15.343, 9.193], [2.278, 13.151, 9.193], [2.278, 17.535, 9.193], [-2.278, 19.727, 9.425], [0.0, 17.535, 9.425], [0.0, 4.384, 9.425], [2.278, 2.192, 9.425], [0.0, 8.768, 9.425], [2.278, 6.576, 9.425], [0.0, 13.151, 9.425], [2.278, 10.959, 9.425], [2.278, 15.343, 9.425], [2.278, 2.192, 7.286], [0.0, 0.0, 7.286], [2.278, 6.576, 7.286], [0.0, 4.384, 7.286], [2.278, 10.959, 7.286], [0.0, 8.768, 7.286], [2.278, 15.343, 7.286], [0.0, 13.151, 7.286], [0.0, 17.535, 7.286], [0.0, 19.727, 7.0], [2.278, 17.535, 7.0], [2.278, 4.384, 7.0], [0.0, 2.192, 7.0], [2.278, 8.768, 7.0], [0.0, 6.576, 7.0], [2.278, 13.151, 7.0], [0.0, 10.959, 7.0], [0.0, 15.343, 7.0]]}, "structure_after_dft": {"cell_A": [[4.556, 0.0, 0.0], [-2.278, 19.727, 0.0], [0.0, 0.0, 30.304]], "symbols": ["I", "Pb", "I", "I", "Pb", "I", "I", "Pb", "I", "I", "Pb", "I", "I", "Pb", "I", "Nb", "Nb", "Nb", "Nb", "Nb", "Nb", "Nb", "Nb", "Nb", "N", "N", "N", "N", "N", "N", "N", "N", "N", "Nb", "Nb", "Nb", "Nb", "Nb", "Nb", "Nb", "Nb", "Nb", "N", "N", "N", "N", "N", "N", "N", "N", "N", "Nb", "Nb", "Nb", "Nb", "Nb", "Nb", "Nb", "Nb", "Nb", "N", "N", "N", "N", "N", "N", "N", "N", "N", "Nb", "Nb", "Nb", "Nb", "Nb", "Nb", "Nb", "Nb", "Nb", "N", "N", "N", "N", "N", "N", "N", "N", "N", "Nb", "Nb", "Nb", "Nb", "Nb", "Nb", "Nb", "Nb", "Nb", "N", "N", "N", "N", "N", "N", "N", "N", "N"], "positions_A": [[2.442, 5.003, 23.014], [2.462, 7.69, 21.251], [4.752, 6.394, 19.334], [4.744, 8.844, 23.202], [4.714, 11.54, 21.304], [7.019, 10.179, 19.14], [2.443, 13.144, 22.636], [2.437, 15.736, 19.128], [4.686, 13.513, 18.842], [4.664, 16.731, 21.729], [4.695, 19.615, 21.122], [6.974, 19.085, 18.886], [2.416, 20.874, 23.086], [2.446, 23.432, 21.149], [4.718, 22.457, 19.036], [2.35, 2.335, 15.866], [0.063, -0.054, 15.873], [2.327, 6.542, 15.825], [-0.214, 4.366, 15.822], [2.451, 10.848, 15.859], [-0.154, 8.823, 15.828], [2.415, 15.484, 15.912], [-0.061, 13.076, 15.877], [-0.194, 17.501, 15.843], [-0.009, 19.759, 16.007], [2.118, 17.576, 16.017], [2.121, 4.444, 16.083], [0.024, 2.179, 16.04], [2.183, 8.694, 16.056], [-0.042, 6.588, 16.021], [2.339, 13.127, 15.992], [0.117, 10.952, 16.076], [0.06, 15.292, 15.982], [0.0, 2.192, 13.796], [2.278, 0.0, 13.796], [0.0, 6.576, 13.796], [2.278, 4.384, 13.796], [0.0, 10.959, 13.796], [2.278, 8.768, 13.796], [0.0, 15.343, 13.796], [2.278, 13.151, 13.796], [2.278, 17.535, 13.796], [0.0, 0.0, 13.825], [0.0, 17.535, 13.825], [0.0, 4.384, 13.825], [2.278, 2.192, 13.825], [0.0, 8.768, 13.825], [2.278, 6.576, 13.825], [0.0, 13.151, 13.825], [2.278, 10.959, 13.825], [2.278, 15.343, 13.825], [2.278, 2.192, 11.701], [0.0, 0.0, 11.701], [2.278, 6.576, 11.701], [0.0, 4.384, 11.701], [2.278, 10.959, 11.701], [0.0, 8.768, 11.701], [2.278, 15.343, 11.701], [0.0, 13.151, 11.701], [0.0, 17.535, 11.701], [2.278, 0.0, 11.544], [2.278, 17.535, 11.544], [2.278, 4.384, 11.544], [0.0, 2.192, 11.544], [2.278, 8.768, 11.544], [0.0, 6.576, 11.544], [2.278, 13.151, 11.544], [0.0, 10.959, 11.544], [0.0, 15.343, 11.544], [0.0, 2.192, 9.329], [0.0, 19.727, 9.329], [0.0, 6.576, 9.329], [2.278, 4.384, 9.329], [0.0, 10.959, 9.329], [2.278, 8.768, 9.329], [0.0, 15.343, 9.329], [2.278, 13.151, 9.329], [2.278, 17.535, 9.329], [-2.278, 19.727, 9.491], [0.0, 17.535, 9.491], [0.0, 4.384, 9.491], [2.278, 2.192, 9.491], [0.0, 8.768, 9.491], [2.278, 6.576, 9.491], [0.0, 13.151, 9.491], [2.278, 10.959, 9.491], [2.278, 15.343, 9.491], [2.278, 2.192, 7.39], [0.0, 0.0, 7.39], [2.278, 6.576, 7.39], [0.0, 4.384, 7.39], [2.278, 10.959, 7.39], [0.0, 8.768, 7.39], [2.278, 15.343, 7.39], [0.0, 13.151, 7.39], [0.0, 17.535, 7.39], [0.0, 19.727, 7.047], [2.278, 17.535, 7.047], [2.278, 4.384, 7.047], [0.0, 2.192, 7.047], [2.278, 8.768, 7.047], [0.0, 6.576, 7.047], [2.278, 13.151, 7.047], [0.0, 10.959, 7.047], [0.0, 15.343, 7.047]]}}], "notes_on_the_results": {"notes": ["a bond in the sheet has changed by over 10%, so the barriers only say where the free sheet's edges would lie"]}, "run_times": ["starting structure from the learned potential PET-MAD, 2 runs (87 to 105 atoms): 80 to 90 s each on 16 vCPUs (AMD EPYC).", "r²SCAN+rVV10 relaxation in our DFT code, 2 runs (87 atoms): 1,519 to 3,229 s each on 16 vCPUs (AMD EPYC).", "r²SCAN+rVV10 single point in our DFT code, 2 runs (87 to 105 atoms): 77 to 207 s each on 60 vCPUs (AMD EPYC).", "r²SCAN+rVV10 single points on the whole and its two parts in our DFT code (87 atoms): 384 s on 16 vCPUs (AMD EPYC).", "r²SCAN+rVV10 relaxation in our DFT code (105 atoms): 2,940 s on 60 vCPUs (AMD EPYC).", "r²SCAN+rVV10 single points on the whole and its two parts in our DFT code (105 atoms): 347 s on 60 vCPUs (Intel Xeon).", "HSE06 run on the free sheet of PbI₂ for its spin–orbit shifts, without the coupling, started from r²SCAN, in our DFT code (3 atoms): 760 s on 16 vCPUs (Intel Xeon).", "HSE06 run on the free sheet of PbI₂ for its spin–orbit shifts, with the coupling, started from r²SCAN, in our DFT code (3 atoms): 3,174 s on 16 vCPUs (Intel Xeon)."]}